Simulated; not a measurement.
{"material": "amorphous Zn₀.₆Ti₀.₄O₁.₀₂N₀.₂₅ on 4H-SiC", "family": "amorphous insulators on GaN and silicon carbide", "design": {"channel": "4H-SiC", "host": "Zn", "guest": "Ti", "share": 0.4, "nitrogen": 0.2}, "what": "band alignment of amorphous Zn₀.₆Ti₀.₄O₁.₀₂N₀.₂₅ on 4H-SiC(0001)", "method": "The line-up is the mean of 10 stacks in r²SCAN, and the insulator's edges are the median of 6 vibrating cells in dielectric-dependent PBE0. All were quenched with the learned potential PET-MAD. The channel's edges are HSE06's, with spin–orbit coupling. The code is our DFT code, but for the channel's lattice and spin–orbit shift and the permittivity, which are VASP's. The interfaces are abrupt, with no interlayer. A stack has a gap if r²SCAN gives it over 0.3 eV at its one k-point. The others are averaged in, and the barriers are unsound if they are the majority. The optical permittivity is from r²SCAN in VASP.", "check_against_measurements": {"summary": "Barriers for holes were compared with 18 photoemission values from three groups, mostly of simple oxides on GaN. A change of insulator within one group's values was 0.63 eV off, against 1.03 eV for predicting no change, but among the metal oxides alone it was hardly better than predicting no change. Barriers for electrons failed the same check (1.6 eV off, no better than no change), and oxynitrides, the interface's own dipole and the other properties are unchecked.", "properties": {"barrier for holes": {"bar": "missed, with an error in a change of 0.63 eV, where 0.5 was allowed and predicting no change gives 1.03", "least_change_taken_as_resolved": "0.65 eV"}}, "failed": {"barrier for electrons": "an error in a change of 1.63 eV, against a bar of 0.50 and 1.60 for predicting no change"}}, "known_limit": "Against 12 measured cases on GaN and SiC, ten of this method's conduction edges were within about 0.8 eV, as often high as low. MgO's was about 3 eV too low, and that of an oxide of Al and Ti 1.5 eV too high. So a change in the barrier for electrons between insulators was no better than predicting none.", "caveats": ["By our own rule, a cell is partly crystallised if its cations' strongest Bragg peak is over half a perfect crystal's. Glassy ones have 0.15 to 0.4 of it, and some lie between.", "The hybrid's gaps of these glasses can miss those of real films by about 2 eV either way. Silica's is 9.9 eV against a measured 8.9 (Afanas'ev and Stesmans, 2000), and MgO's barriers on GaN are 2.3 eV for holes and 0.1 for electrons, against a measured 1.2 and 2.8 (Supardan and colleagues, 2019)."], "percent_of_stacks_with_a_gap": 80.0, "channel_gap_ev": 3.137, "values": {"electron_barrier_ev": -0.506, "hole_barrier_ev": 1.354, "insulator_gap_ev": 3.986, "density_g_cm3": 4.564, "optical_permittivity": 4.824}, "standard_errors_of_sampling": {"electron_barrier_ev": 0.149, "hole_barrier_ev": 0.138, "insulator_gap_ev": 0.098, "density_g_cm3": 0.037, "optical_permittivity": 0.037}, "partly_crystallised_but_counted_with_the_rest": {"stacks": "1 of 10", "cells_of_the_glass": "0 of 6"}, "definitions": "The barrier for holes is the channel's valence edge less the insulator's, and that for electrons is the insulator's conduction edge less the channel's. By our own rule, the glass's valence edge passes over one filled level for every 20 anions, which in oxides usually puts it 0.2 to 0.7 eV under the highest, and with nitrogen can put it further. Its conduction edge passes over up to as many empty levels that are spread over fewer than ten atoms.", "run_times": ["r²SCAN and HSE06 on the channel's crystal in our DFT code (8 atoms): 8 s on 16 vCPUs (Intel Xeon).", "melt, quench and vibrations of the glass with PET-MAD, 6 runs (125 atoms): 2,116 to 4,149 s each on 4 vCPUs (AMD EPYC).", "r²SCAN relaxation of the glass in our DFT code, 6 runs (125 atoms): 330 to 1,389 s each on 16 vCPUs (AMD EPYC, Intel Xeon).", "levels of the glass in our DFT code, once with HSE06 and twice with dielectric-dependent PBE0, 6 runs (125 atoms): 456 to 1,159 s each on 16 vCPUs (AMD EPYC, Intel Xeon).", "melt and quench of the insulator on the channel with PET-MAD, 10 runs (293 atoms): 778 to 2,453 s each on 16 vCPUs (AMD EPYC, Intel Xeon).", "r²SCAN relaxation of the stack in our DFT code, 10 runs (389 atoms): 245 to 793 s each on 16 vCPUs (AMD EPYC, Intel Xeon)."]}